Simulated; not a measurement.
{"formula": "KCuCl3", "space_group": "P2_1/c", "property": "magnetic ground state among collinear orders", "method": {"name": "r²SCAN", "program": "dft", "known_error": "On insulators without a U in our tests, it told rightly whether a magnet has a net moment or is an antiferromagnet in 124 of 135, missed measured ordered moments by 0.4 μB on average, and gave an order to 9 of 22 that really have none. Its competing phases and elements may have used one too. Put on one zero, their energies agreed within 0.13 meV per atom in nine of ten, but about one magnetic run in fifty ended in another state."}, "notes": ["The moments are spins alone, and a site's is that within a sphere whose radius is about 0.4 of its atom's shortest bond.", "A label such as Cl2 counts that element's sites, in the structure's order."], "caution": "Some of these results are doubtful; see the notes after them.", "structure": {"cell": {"a": 4.058, "b": 13.79, "c": 8.744, "beta": 97.35}, "sites": [["K", "4e", 0.2186, 0.1698, 0.4426], ["Cu", "4e", 0.2421, 0.5496, 0.6575], ["Cl", "4e", 0.1776, 0.0983, 0.0336], ["Cl", "4e", 0.2739, 0.6989, 0.7629], ["Cl", "4e", 0.3227, 0.5085, 0.1784]], "relaxed_in": "r²SCAN", "starting_structure": "a measured one from the Crystallography Open Database"}, "values": {"magnetic_order": "antiferromagnetic", "kind_of_order_is_decided_in_this_method": true, "net_moment_μB_per_formula_unit": 0.0, "site_moments_μB": {"Cu": [0.58, -0.58], "Cl2": [0.08, -0.08], "Cl3": [0.08, -0.08]}, "list_of_orders": [{"order": "the ground state's order (spins opposed in all of the Cu–Cu pairs at 3.43 Å, all at 3.91 Å, all at 6.26 Å and all at 7.05 Å)", "energy_meV_per_magnetic_atom": -3.0}, {"order": "spins opposed in all of the Cu–Cu pairs at 3.43 Å, none at 3.91 Å, none at 6.26 Å and none at 7.05 Å", "energy_meV_per_magnetic_atom": -2.7}, {"order": "spins opposed in all of the Cu–Cu pairs at 3.43 Å, all at 3.91 Å, all at 6.26 Å and none at 7.05 Å", "energy_meV_per_magnetic_atom": -2.0}, {"order": "spins opposed in all of the Cu–Cu pairs at 3.43 Å, all at 3.91 Å, none at 6.26 Å and half at 7.05 Å", "energy_meV_per_magnetic_atom": -2.0}, {"order": "parallel spins", "energy_meV_per_magnetic_atom": 0}]}, "measured": ["Measurements find no magnetic order, by inelastic neutron scattering (with its spins paired in weakly coupled dimers; Cavadini et al., European Physical Journal B, 1999)."], "ground_state": {"method": "r²SCAN", "program": "dft", "energy_above_hull_meV_per_atom": 0}, "notes_on_the_results": {"notes": ["By their coarse meshes of k-points, the list's energies can be several meV off.", "Only estimates put some other structures of this formula higher, so one may still be lower. They rest partly on stored DFT results in the DFT code's r²SCAN+rVV10, shifted by a fit to the scale of the DFT code's r²SCAN, and partly on structures that a learned potential relaxed, and DFT didn't.", "Spins are opposed in all of the Cu–Cu pairs at 3.45 Å and in all at 3.91 Å. The spins form alternating (110) layers, 1.6 to 2.3 Å apart.", "This is the lowest state found from 14 collinear starts. The list's distances and energies, per Cu, are from rougher runs with fewer k-points, on the structure relaxed from parallel spins. With the two compared states relaxed and with the full k-points, this state lies 3.8 meV per Cu below parallel spins. The list leaves out further states, from −1.6 up.", "Without a U, the gap in r²SCAN of a compound with moments on an open d shell can be several times too narrow."]}}